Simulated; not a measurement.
{"formula": "BaAg8In4", "space_group": "I4/mmm", "property": "relaxed structure and formation energy", "method": {"name": "r²SCAN", "program": "dft", "known_error": "On alloys and other crystals with few anions or none in our tests, it missed measured formation enthalpies by 0.05 eV per atom and volumes by 1.5% on average. Its competing phases and elements may have used any of our builds. Put on one zero, their energies agreed within 0.13 meV per atom in nine of ten, but about one magnetic run in fifty ended in another state."}, "notes": ["A learned potential took the relaxation's first steps, and DFT finished it. No distortion of lower symmetry was looked for, except any that an order of spins or orbitals brings, so the crystal may be unstable against one.", "The hull is built from a list of measured and predicted phases of these elements, in the same method. Most of those were relaxed by a learned potential and then loosely by DFT, which in a few left the potential's cell as it was.", "In our tests the cohesive energies of 22 transition metals missed by 0.4 eV per atom on average, and a compound carries its elements' errors in proportion.", "The states at the Fermi level are averaged over about 0.1 eV.", "A label such as Ag1 counts that element's sites, in the structure's order.", "The formation energy is relative to bcc Ba, fcc Ag and tetragonal In.", "Our list of phases has no other structure of this formula, so none was compared."], "structure": {"cell": {"a": 9.839, "c": 5.771}, "sites": [["Ba", "2a", 0, 0, 0], ["Ag", "8i", 0.3546, 0, 0], ["Ag", "8j", 0.2749, 0.5, 0], ["In", "8f", 0.25, 0.25, 0.25]], "relaxed_in": "r²SCAN", "before_relaxation": {"source": "a guess, made by putting other elements into a known structure and scaling its cell", "space_group": "I4/mmm", "cell": {"a": 10.137, "c": 5.682}, "sites": [["Ba", "2a", 0, 0, 0], ["Ag", "8i", 0.3491, 0, 0], ["Ag", "8j", 0.2738, 0.5, 0], ["In", "8f", 0.25, 0.25, 0.25]]}}, "values": {"formation_energy_eV_per_atom": -0.107, "energy_above_hull_meV_per_atom": 93, "cohesive_energy_eV_per_atom": 2.77, "band_gap_eV": 0.0, "states_at_fermi_level_per_eV_per_atom": 0.34, "unenhanced_sommerfeld_coefficient_mJ_per_K2_per_mol_of_atoms": 0.81, "density_g_per_cm3": 8.68, "volume_Å3_per_atom": 21.49, "magnetic_order": "none", "dimensions_of_bonding": 3, "is_polar": false, "nearest_neighbours_Å": {"Ag–Ag": 2.86, "Ag–In": 2.86, "Ba–Ag": 3.49}, "neighbours": {"Ba": "12 Ag (4 at 3.49 and 8 at 3.64 Å) and 8 In at 3.77 Å", "Ag1": "9 Ag at 2.86 to 3.52 Å, 4 In at 3.03 Å and 1 Ba at 3.49 Å", "Ag2": "4 In at 2.86 Å, 6 Ag (2 at 3.06, 2 at 3.13 and 2 at 3.15 Å) and 2 Ba at 3.64 Å [distorted icosahedron]", "In": "8 Ag (4 at 2.86 and 4 at 3.03 Å), 2 In at 2.89 Å and 2 Ba at 3.77 Å [icosahedron]"}, "lowest_mixture_of_other_formulas": [{"formula": "Ag7In", "space_group": "Fm-3m", "share_of_atoms": 0.615, "formation_energy_eV_per_atom": -0.032, "structure_is_from": "Alexandria"}, {"formula": "BaAgIn3", "space_group": "I4mm", "share_of_atoms": 0.385, "formation_energy_eV_per_atom": -0.47, "structure_is_from": "OQMD"}], "energy_above_that_mixture_meV_per_atom": 93}, "notes_on_the_results": {"notes": ["No lower state came from starting with parallel spins."]}, "run_times": {"relaxation_and_ground_state": ["The learned potential PET-MAD, first guess at the structure, which DFT may not use (13 atoms): 10 s on 4 vCPUs (AMD EPYC).", "r²SCAN single point, 5 runs (13 atoms): from 16 s (108 k-points, light settings) to 39 s (320 k-points) on 4 vCPUs (Intel Xeon), summing to 2.4 min.", "r²SCAN relaxation, 2 runs (13 atoms, 4 steps): 8 s (320 k-points) and 20 s (160 k-points) on 16 vCPUs.", "r²SCAN single point with band energies (13 atoms, 160 k-points, bands at 84 k-points): 15 s on 16 vCPUs (Intel Xeon).", "Together these used 22 vCPU-minutes."]}}